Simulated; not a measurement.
{"formula": "Sc3PtGa2AlGe2", "space_group": "Amm2", "property": "orbital make-up of the electronic states", "method": {"name": "r²SCAN, with Löwdin's projections of the states", "program": "our DFT code", "known_error": "In our tests on 61 crystals, our DFT code and VASP agreed within 0.05 eV on a centre and 1 point on a share nine times in ten, but another choice of orbitals often changes a share by 10 to 60% of itself, and typically moves a centre by 0.1 eV, or by 0.3 for an early metal's d and 0.7 for a metal's p."}, "notes": ["Our DFT code projects the states on free atoms' orbitals, made orthogonal by Löwdin's method, and our own script averages over energy, so counts and shares are approximate.", "A shell's centre is the mean energy of the middle 80% of its filled states, over all its element's atoms, and its marks are the means around their 10% and 90% points. Its count includes its share of the bonds, so a formally empty shell has one too.", "Energies are from the Fermi level, and states are counted down to −12 eV, or −17 for Sc 3d, Ga 4s, Ga 4p, Al 3p, Ge 4s and Ge 4p. A shell may have gaps between its marks, so its centre is a mean and needn't be a level. Weight in a distant band can pull a mark far out, and the centre too.", "Densities of states are of both spins, and are converged to about 5%, except beside narrow peaks and in dips. Those at the Fermi level are averaged over about 0.1 eV, so beside a steep edge they take in its tail.", "The rest of the states lies in shells that aren't named, such as most elements' outer s, or in no orbital, as between the atoms. Most metals' empty p shells aren't projected on, so their neighbours' counts and shares take in part of that weight.", "The d shell of Sc is wide enough to take in part of the neighbours' states, so its weight in the filled states and at the Fermi level can be too high.", "These states are calculated without spin–orbit coupling, which would split Pt 5d."], "structure": {"cell": {"a": 4.053, "b": 11.71, "c": 6.615}, "sites": [["Sc", "2a", 0, 0, 0], ["Sc", "4d", 0, 0.2091, 0.3799], ["Pt", "2a", 0, 0, 0.5795], ["Ga", "4e", 0.5, 0.1233, 0.7025], ["Al", "2b", 0.5, 0, 0.3482], ["Ge", "4e", 0.5, 0.1636, 0.0873]], "relaxed_in": "r²SCAN", "starting_structure": "a calculated one from the Open Quantum Materials Database"}, "values": {"filled_shells": {"Sc 3d": {"electrons_per_atom": 1.9, "centre_eV": -2.5, "lower_mark_eV": -6.8, "upper_mark_eV": -0.3}, "Pt 5d": {"electrons_per_atom": 8.9, "centre_eV": -4.74, "lower_mark_eV": -6.2, "upper_mark_eV": -3.2}, "Ga 4s": {"electrons_per_atom": 1.1, "centre_eV": -7.74, "lower_mark_eV": -11.1, "upper_mark_eV": -2.9}, "Ga 4p": {"electrons_per_atom": 2.4, "centre_eV": -4.34, "lower_mark_eV": -9.5, "upper_mark_eV": -1.3}, "Al 3p": {"electrons_per_atom": 2.3, "centre_eV": -4.61, "lower_mark_eV": -9.8, "upper_mark_eV": -1.4}, "Ge 4s": {"electrons_per_atom": 1.3, "centre_eV": -9.62, "lower_mark_eV": -11.3, "upper_mark_eV": -5.1}, "Ge 4p": {"electrons_per_atom": 3.2, "centre_eV": -3.66, "lower_mark_eV": -7.1, "upper_mark_eV": -1.8}}, "states_at_the_fermi_level_per_eV_per_atom": 0.44, "mean_states_per_eV_per_atom_in_ranges_from_the_fermi_level": {"−1.5 to 0 eV": 0.25, "−0.3 to 0 eV": 0.4, "0 to 0.3 eV": 0.43, "0 to 1.5 eV": 0.66}, "shares_at_the_fermi_level_percent": {"Sc 3d": 56, "Ga 4p": 12, "Pt 5d": 8, "Ge 4p": 8, "Al 3p": 5, "Ga 4s": 4, "Ge 4s": 2, "the rest": 6}, "states_at_the_fermi_level_per_eV_per_atom_of_its_element": {"Sc 3d": 0.74, "Pt 5d": 0.32, "Ga 4s": 0.07, "Ga 4p": 0.24, "Al 3p": 0.21, "Ge 4s": 0.033, "Ge 4p": 0.15}}, "ground_state": {"method": "r²SCAN", "program": "our DFT code", "energy_above_hull_meV_per_atom": 10, "magnetic_order": "none"}, "notes_on_the_results": {"notes": ["Within 1.5 eV of the Fermi level the density of states, per eV and atom and averaged over about 0.1 eV, is highest (1.00) at +0.70 eV. Within 1.5 eV of the Fermi level it is lowest (0.12) at −0.90 eV."]}, "run_times": {"this_property": ["Our DFT code, r²SCAN single point with density of states (9 atoms, 324 k-points, 2,304-point k-mesh for the density of states): 42 s on 16 vCPUs (AMD EPYC)."]}}